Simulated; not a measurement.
{"formula": "BaYSi4", "space_group": "Pbam", "property": "electric field gradients and quadrupole couplings", "method": {"name": "r²SCAN", "program": "dft", "known_error": "In our tests on 74 crystals, 83 quadrupole couplings of various elements lay typically 10% from the measured ones, and within 25% four times in five, though small ones can be far off."}, "notes": ["The gradients are for atoms at rest. Vzz is the tensor's principal value of largest size. A coupling is the size of eQVzz/h, for the isotope's tabulated quadrupole moment Q (Stone, IAEA, INDC(NDS)-0833, 2021). A site's number counts its element's sites in the structure's order."], "caution": "Some of these results are doubtful; see the notes after them.", "values": {"sites": {"Ba": {"Vzz_1e21_V_per_m2": 2.67, "asymmetry": 0.15, "Vzz_axis": "along c", "isotope": "137Ba", "quadrupole_coupling_size_MHz": 15.2, "highest_NQR_line_MHz": 7.65}, "Y": {"Vzz_1e21_V_per_m2": 1.36, "asymmetry": 0.79}, "Si1": {"Vzz_1e21_V_per_m2": -2.95, "asymmetry": 0.71}, "Si2": {"Vzz_1e21_V_per_m2": -2.63, "asymmetry": 0.22}, "Si3": {"Vzz_1e21_V_per_m2": -3.59, "asymmetry": 0.66}, "Si4": {"Vzz_1e21_V_per_m2": -3.46, "asymmetry": 0.93}}}, "structure": {"cell": {"a": 7.989, "b": 15.414, "c": 4.461}, "sites": [["Ba", "4g", 0.1202, 0.1508, 0], ["Y", "4g", 0.1289, 0.4123, 0], ["Si", "4h", 0.0295, 0.6936, 0.5], ["Si", "4h", 0.1204, 0.5455, 0.5], ["Si", "4h", 0.1292, 0.9578, 0.5], ["Si", "4h", 0.2275, 0.8084, 0.5]], "relaxed_in": "r²SCAN", "starting_structure": "a calculated one from the Alexandria database"}, "ground_state": {"method": "r²SCAN", "program": "dft", "energy_above_hull_meV_per_atom": 94, "magnetic_order": "none"}, "notes_on_the_results": {"notes": ["At Y, Si1, Si2, Si3 and Si4, a coarser mesh of k-points may change the gradient by up to a quarter, or by 0.04 × 10²¹ V/m² where it is small.", "Where the asymmetry is near 1, Vzz's sign and axis say little."]}, "run_times": {"this_property": ["r²SCAN single point with electric field gradients, 2 runs (24 atoms): 18 s (360 k-points) and 18 s (180 k-points) on 16 vCPUs."]}}